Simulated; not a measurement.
{"formula": "NiCu", "space_group": "Cmmm", "property": "Bader charges", "method": {"name": "r²SCAN, with Bader's analysis of the density", "program": "our DFT code", "known_error": "In our tests on over 100 crystals, our DFT code's and VASP's mean charges of an element differed by 0.01 e in the median, and by about 0.3 e at most, in perchlorates, where our DFT code's match a calculation with all the electrons."}, "notes": ["A Bader charge is not an oxidation state: in a salt it's usually smaller, and in an alloy it also counts how the atoms share the space.", "Our own script averages the atoms' charges, and gives any maximum of the density on a bond between two like atoms of a non-metal or metalloid to those atoms.", "Electrons between the atoms, as in an electride, count as an atom's unless the density has a maximum there."], "caution": "The crystal's structure or ground state is in some doubt; see the notes after the results.", "structure": {"cell": {"a": 2.586, "b": 4.109, "c": 4.123}, "sites": [["Ni", "2a", 0, 0, 0], ["Cu", "2c", 0.5, 0, 0.5]], "relaxed_in": "r²SCAN", "starting_structure": "a calculated one from the Materials Project"}, "values": {"mean_charges_e": {"Ni": -0.05, "Cu": 0.05}, "mean_basin_volumes_Å3": {"Ni": 11.1, "Cu": 10.8}}, "ground_state": {"method": "r²SCAN", "program": "our DFT code", "energy_above_hull_meV_per_atom": 93, "magnetic_order": "antiferromagnetic", "kind_of_order_is_decided_in_this_method": false}, "notes_on_the_results": {"notes": ["The remaining notes are on the crystal's structure and ground state.", "Another structure of this formula, one from the Materials Project in space group R-3m, lies 53 meV per atom below the crystal.", "The magnetic order is undecided, since the lowest states are too close to rank with confidence. DFT often gives a metal weak moments that the real one lacks, so this one's may not be real."]}, "run_times": {"this_property": ["Our DFT code, r²SCAN single point with Bader charges (4 atoms, 5,488 k-points, spin-polarised): 52 s on 16 vCPUs (AMD EPYC)."]}}